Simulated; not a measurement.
{"formula": "Sr6GaN5", "space_group": "P6_3/mcm", "property": "surface energy and band edges", "of": {"face": "(1 0 -1 1)", "termination": "half a plane of GaN, with Sr at 0.18 Å beneath it as cut"}, "method": {"name": "r²SCAN on a slab, with HSE06 for the band edges that are marked so", "program": "dft", "known_error": "In our tests on ten faces, ionisation energies were on average 0.4 eV off in HSE06 and 0.8 in r²SCAN, and up to 1.1 and 1.7 too low (MgO), and seven faces' affinities 0.3 and 0.4 eV off on average, and up to 0.9 and 1.2; the surface energy is untested."}, "notes": ["The band edges are the crystal's own, and leave out the face's states in the gap.", "The cut leaves half of one plane on each side, and a face that ends in a whole plane can have very different values.", "The cut breaks 15.8 Sr–N (2.59 to 2.92 Å) and 1.1 Ga–N (1.89 Å) bonds per nm², for the two new faces together.", "The slab is bare and stoichiometric. A learned potential (PET-OMat) chose its cut and starting positions, from which r²SCAN relaxed it, with its middle held. A reconstruction may have been missed."], "caution": "Some of these results are doubtful; see the notes after them.", "values": {"surface_energy_J_per_m2": 0.94, "ionisation_energy_eV": 2.58, "electron_affinity_eV": 2.05, "ionisation_energy_hse06_eV": 2.94, "electron_affinity_hse06_eV": 1.77, "gap_at_face_eV": 0.33, "filled_surface_states_above_valence_top_eV": 0.19, "tensile_surface_stress_averaged_over_directions_N_per_m": 0.1, "outer_atoms_move_out_from_slab_middle_A": {"Ga": -0.33, "N": -0.22}}, "structure": {"cell": {"a": 6.671, "c": 12.989}, "sites": [["Sr", "12k", 0.4077, 0, 0.1241], ["Ga", "2a", 0, 0, 0.25], ["N", "4d", "1/3", "2/3", 0], ["N", "6g", 0.7161, 0, 0.25]], "relaxed_in": "r²SCAN", "starting_structure": "a measured one from the Crystallography Open Database", "slab": {"atoms": 144, "thickness_A": 15.8, "surface_cell": {"a": 6.67, "b": 28.43, "gamma": 90.0}}}, "ground_state": {"method": "r²SCAN", "program": "dft", "energy_above_hull_meV_per_atom": 0, "magnetic_order": "none"}, "notes_on_the_results": {"notes": ["Those differ slightly, which adds to the error of any difference between the runs, and can by itself fail a check.", "Another cut of this face gives 0.94 J/m², as the mean of its two sides.", "Another cut of this face, which the learned potential puts about as low or lower, wasn't calculated to the end or failed a check.", "The remaining notes are on the crystal's structure and ground state.", "At its size, the gap in r²SCAN is typically 20 to 40% too narrow, by our tests, and can be under half the real one."]}, "run_times": {"this_property": ["The learned potential PET-OMat, first guess at the structure, which DFT may not use (24 atoms): 17 s on 4 vCPUs (AMD EPYC).", "The learned potential PET-OMat, screening and relaxations of candidate slabs, 4 runs: from 85 s (at most 128 atoms, 1 face) to 8.4 min (at most 128 atoms, 12 faces) on 16 vCPUs (AMD EPYC), summing to 15 min.", "r²SCAN relaxation in a fixed cell, 8 runs (cell with vacuum): from 48 s (48 atoms, 8 k-points, 5 steps) to 3.0 min (144 atoms, 4 k-points, 7 steps) on 16 vCPUs (AMD EPYC), summing to 13 min.", "r²SCAN single point, 20 runs: from 17 s (72 atoms, 3 k-points, cell with vacuum) to 4.9 min (96 atoms, 45 k-points, cell with vacuum) on 16 vCPUs (AMD EPYC), summing to 30 min.", "r²SCAN single point, 2 runs (24 atoms): 45 s (70 k-points) and 56 s (80 k-points) on 4 vCPUs (AMD EPYC).", "r²SCAN single point with band energies, 3 runs (cell with vacuum): from 2.0 min (72 atoms, 10 k-points, bands at 17 k-points) to 4.9 min (144 atoms, 5 k-points, bands at 10 k-points) on 16 vCPUs (AMD EPYC), summing to 10 min.", "r²SCAN single point with band energies, 2 runs (24 atoms, bands at 1 k-point): 15 s (48 k-points) and 17 s (75 k-points) on 4 vCPUs (AMD EPYC).", "HSE06 single point with band energies (24 atoms, 48 k-points, bands at 1 k-point): 36 s on 16 vCPUs (AMD EPYC).", "HSE06 single point, 4 runs (cell with vacuum): from 2.4 min (48 atoms, 6 k-points) to 5.8 min (96 atoms, 3 k-points) on 16 vCPUs (AMD EPYC), summing to 14 min.", "r²SCAN relaxation in a fixed cell (96 atoms, 24 k-points, cell with vacuum, 5 steps): 50 min on 16 vCPUs (AMD EPYC).", "r²SCAN single point, 2 runs (cell with vacuum): 54 s (48 atoms, 6 k-points) and 17 min (96 atoms, 45 k-points) on 16 vCPUs (AMD EPYC).", "r²SCAN single point with band energies (96 atoms, 45 k-points, bands at 14 k-points, cell with vacuum): 32 min on 16 vCPUs (AMD EPYC).", "Together these used 49 vCPU-hours.", "These runs were for 5 cuts of its faces together."]}}